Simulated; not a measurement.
{"formula": "Y2FePt4Ge3", "space_group": "P-4m2", "property": "orbital make-up of the electronic states", "method": {"name": "r²SCAN, with Löwdin's projections of the states", "program": "our DFT code", "known_error": "In our tests on 61 crystals, our DFT code and VASP agreed within 0.05 eV on a centre and 1 point on a share nine times in ten, but another choice of orbitals often changes a share by 10 to 60% of itself, and typically moves a centre by 0.1 eV, or by 0.3 for an early metal's d and 0.7 for a metal's p."}, "notes": ["Our DFT code projects the states on free atoms' orbitals, made orthogonal by Löwdin's method, and our own script averages over energy, so counts and shares are approximate.", "A shell's centre is the mean energy of the middle 80% of its filled states, over all its element's atoms, and its marks are the means around their 10% and 90% points. Its count includes its share of the bonds, so a formally empty shell has one too.", "Energies are from the Fermi level, and states are counted down to −12 eV, or −17 for Y 4d, Ge 4s and Ge 4p. A shell may have gaps between its marks, so its centre is a mean and needn't be a level. Weight in a distant band can pull a mark far out, and the centre too.", "Densities of states are of both spins, and are converged to about 5%, except beside narrow peaks and in dips. Those at the Fermi level are averaged over about 0.1 eV, so beside a steep edge they take in its tail.", "The rest of the states lies in shells that aren't named, such as most elements' outer s, or in no orbital, as between the atoms. Most metals' empty p shells aren't projected on, so their neighbours' counts and shares take in part of that weight.", "The d shell of Y is wide enough to take in part of the neighbours' states, so its weight in the filled states and at the Fermi level can be too high.", "These states are calculated without spin–orbit coupling, which would split Pt 5d.", "The remaining notes are on the crystal's structure and ground state.", "r²SCAN puts the magnetic metals Cr, Fe and Co too low in energy beside many of their compounds, so one that has been made can seem unstable, most of all where that element is among its competing phases.", "r²SCAN can give a metal moments that are too large, or that the real one lacks, and can choose the wrong order."], "structure": {"cell": {"a": 4.191, "c": 10.318}, "sites": [["Y", "2g", 0, 0.5, 0.2462], ["Fe", "1a", 0, 0, 0], ["Pt", "1c", 0.5, 0.5, 0.5], ["Pt", "1d", 0, 0, 0.5], ["Pt", "2g", 0, 0.5, 0.8688], ["Ge", "1b", 0.5, 0.5, 0], ["Ge", "2g", 0, 0.5, 0.6366]], "relaxed_in": "r²SCAN", "starting_structure": "a calculated one from the Alexandria database"}, "values": {"filled_shells": {"Y 4d": {"electrons_per_atom": 2.0, "centre_eV": -2.72, "lower_mark_eV": -7.7, "upper_mark_eV": -0.4}, "Fe 3d": {"electrons_per_atom": 6.6, "centre_eV": -3.24, "lower_mark_eV": -5.3, "upper_mark_eV": -0.7}, "Pt 5d": {"electrons_per_atom": 9.0, "centre_eV": -4.11, "lower_mark_eV": -5.9, "upper_mark_eV": -2.1}, "Ge 4s": {"electrons_per_atom": 1.4, "centre_eV": -9.66, "lower_mark_eV": -11.1, "upper_mark_eV": -3.2}, "Ge 4p": {"electrons_per_atom": 3.0, "centre_eV": -4.1, "lower_mark_eV": -6.6, "upper_mark_eV": -0.7}}, "states_at_the_fermi_level_per_eV_per_atom": 0.4, "mean_states_per_eV_per_atom_in_ranges_from_the_fermi_level": {"−1.5 to 0 eV": 0.52, "−0.3 to 0 eV": 0.48, "0 to 0.3 eV": 0.44, "0 to 1.5 eV": 0.49}, "shares_at_the_fermi_level_percent": {"Pt 5d": 37, "Ge 4p": 23, "Y 4d": 22, "Fe 3d": 7, "Ge 4s": 1, "the rest": 10}, "states_at_the_fermi_level_per_eV_per_atom_of_its_element": {"Y 4d": 0.44, "Fe 3d": 0.27, "Pt 5d": 0.37, "Ge 4s": 0.019, "Ge 4p": 0.3}}, "ground_state": {"method": "r²SCAN", "program": "our DFT code", "energy_above_hull_meV_per_atom": 26, "magnetic_order": "antiferromagnetic"}, "notes_on_the_results": {"notes": ["Within 1.5 eV of the Fermi level the density of states, per eV and atom and averaged over about 0.1 eV, is highest (0.76) at −0.55 eV. Within 1.5 eV of the Fermi level it is lowest (0.39) at +0.45 eV."]}, "run_times": {"this_property": ["Our DFT code, r²SCAN single point with density of states (20 atoms, 243 k-points, 1,024-point k-mesh for the density of states, spin-polarised): 2.3 min on 16 vCPUs (AMD EPYC)."]}}